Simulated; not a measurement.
{"title": "H₂Se(g) → SeH* + H*, at two bonded surface atoms (bare Si and bare Si) on otherwise H-covered Si(110)", "sort": "dissociative adsorption", "process": "epitaxy on Si from the vapour, or its doping, pretreatment or contamination", "equation": "H₂Se(g) → SeH* + H*", "surface": "H-covered Si(110): unreconstructed. Each dangling bond bears H, except at the reacting site. The site is two bonded surface atoms (Si and Si), which are bare. What it costs to uncover a site isn't counted. In the equation, * marks a group on the surface.", "molecules": ["hydrogen selenide"], "series": [{"series": "dissociative adsorption, as the reaction changes (crystal: Si; face: (110); cover of the other sites: H; at two bonded surface atoms (bare Si and bare Si))", "what_changes": "the reaction", "here": "H₂Se(g) → SeH* + H*"}, {"series": "dissociative adsorption, as the face changes (reaction: H₂Se(g) → SeH* + H*; crystal: Si; cover of the other sites: H)", "what_changes": "the face", "here": "(110), at two bonded surface atoms (bare Si and bare Si)"}, {"series": "dissociative adsorption, as the crystal changes (reaction: H₂Se(g) → SeH* + H*; face: (110); cover of the other sites: H; site: two bonded surface atoms)", "what_changes": "the crystal", "here": "Si, at two bonded surface atoms (bare Si and bare Si)"}], "method": {"slab": "The slab has 5 atomic layers, and was built at the bulk's r²SCAN+rVV10 lattice constants. Its lowest layer is held, as is the underside's ending of H. The top's reconstruction and cover were chosen, and weren't tested against others. For this record DFT relaxed all but the 24 held atoms of the slab's 82 (Si₆₀H₂₂), in a periodic cell of 11.53 by 10.87 Å at 90° (1.25 nm²) that is 25 Å high.", "dft": "Plane-wave PAW DFT in our DFT code, with a cutoff of 510 eV (around which the plane waves fade out), a 2×2 mesh of k-points shifted from Γ by 0.5 and 0.5 of a step, Gaussian smearing of 0.02 eV and a dipole correction. Each gas is one molecule in a box, at the same cutoff. Structures were converged on r²SCAN+rVV10's own forces, to 0.03 eV/Å unless a doubt says otherwise, by our optimiser, in which a learned potential only chooses the next point. Each energy is then a single point with a search for lower electronic states, magnetic ones included. The values in HSE06-D3(BJ), rev-vdW-DF2 and RPBE are such single points on r²SCAN+rVV10's structures, and not those methods' own minima or saddles. RPBE has no dispersion term, so can put a state that dispersion binds, as it does a large adsorbed molecule, far too high.", "search": "Paths were searched with the potential PET-MAD (PET-MAD-S 1.6, learned from r²SCAN without spin), with D3(BJ) added. From 2 choices of reacting atoms it relaxed 108 poses with the bonds half made, tried to climb from 14 of them to saddles, and drove the bonds from 10 other starts, and found 21 paths, repeats included. 4 of the lowest paths were then tried in DFT. The record gives one that runs downhill from the gas if there is one, and otherwise the lowest, preferring those without side reactions. Each saddle has a negative curvature in DFT, and was followed down on both sides. A lower path, or another reaction altogether, may exist. Any barrier between the gas and the path's start wasn't searched for in DFT.", "clusters": "A value “on a cluster” is the slab's in HSE06-D3(BJ), plus the named method's less HSE06-D3(BJ)'s on H14SeSi6, which is cut from each structure around the reacting atoms, with H on its 10 cut bonds. A gas is its own cluster. Those runs are our DFT code's, all-electron and scalar-relativistic, with the functionals in x2c-TZVPPall with added diffuse functions, and with no counterpoise correction. CCSD(T) is on restricted Hartree–Fock orbitals, with a frozen core and frozen natural orbitals, in x2c-TZVPPall, and MP2 adds the step to x2c-QZVPPall with diffuse functions, without extrapolating. Whatever the cluster leaves out, such as most of a molecule's binding by dispersion, stays the hybrid's. As a test of the cut, the change from r²SCAN+rVV10 to HSE06-D3(BJ) in the reaction energy differs by 0.01 eV between cluster and slab, or 0% of that value.", "zero_point_terms": "They are harmonic, from the vibrations of 11 atoms at and around the reacting bonds, with all the others held. Each is for r²SCAN+rVV10's own states, and needn't suit a method whose value is between others.", "warnings": "The optimiser's points go through the program's interface for dynamics, which can warn of a trajectory's energy whenever the search jumps to an unrelated structure. A real change of electronic state at a given structure shows against its single point, and is then listed as a doubt."}, "known_errors": ["This sort of step missed our check against measurements. Against 3 measured activation energies of hydrides' and HCl's sticking on Si(001) and Ge(001), with zero-point terms added and the lowest of our mechanisms for each, r²SCAN+rVV10 was off by 0.33 eV on average (98% of their mean size), and too low in each. On the same structures the error was 0.26 eV (77%) in HSE06-D3(BJ), 0.21 eV (62%) in rev-vdW-DF2, 0.19 eV (57%) in RPBE. An apparent activation energy of sticking is only a rough measure of the saddle's energy from the gas.", "In 94 random steps of this kind, a second search with two to four times the tries found a path more than 0.1 eV lower, or one with no barrier, in 6, where barriers averaged 1.0 eV. Six slower ones hadn't ended, and neither search can find a mechanism that wasn't among its routes.", "On our structures, mostly of non-metals, VASP's single points repeated 133 of r²SCAN+rVV10's barriers to 0.008 eV on average (1% of their mean size), and 159 reaction energies to 0.012 eV (1%). A finer k-mesh moved such values by under 0.01 eV on average (under 1%), and by 0.17 eV at most.", "Energies are electronic ones, extrapolated to no smearing, with no zero-point, thermal or entropy terms and no spin–orbit coupling. They hold for this slab and coverage, and the slab's size wasn't varied for this case."], "reacting_bonds": {"site_and_mechanism": "SeH goes to a surface Si atom and H to the other", "bonds_to_form": ["Se83–Si5", "H84–Si2"], "bonds_to_break": ["Se83–H84"]}, "outcome": "One saddle was found on the path.", "values": [{"quantity": "barrier", "definition": "The energy of the saddle less that of the path's start.", "eV": {"r²SCAN+rVV10": 0.05, "CCSD(T) on a cluster": 0.13, "HSE06-D3(BJ)": 0.07, "rev-vdW-DF2": 0.06, "RPBE": 0.04, "ωB97M-V on a cluster": 0.17}, "agreement": "The slab's 3 methods with dispersion span 0.02 eV.", "zero_point_term_to_add_eV": {"r²SCAN+rVV10": -0.05}}, {"quantity": "saddle's energy from the gas", "definition": "The energy of the saddle less that of the reactants apart. It's negative where the saddle lies below the gas's level.", "eV": {"r²SCAN+rVV10": -0.8, "CCSD(T) on a cluster": -0.68, "HSE06-D3(BJ)": -0.9, "rev-vdW-DF2": -0.73, "RPBE": -0.21, "ωB97M-V on a cluster": -0.7}, "agreement": "The slab's 3 methods with dispersion agree on the sign, and span 0.17 eV, or 21% of r²SCAN+rVV10's value. RPBE, without dispersion, has the same sign as r²SCAN+rVV10.", "zero_point_term_to_add_eV": {"r²SCAN+rVV10": 0.02}}, {"quantity": "reverse barrier", "definition": "The energy of the saddle less that of the path's end.", "eV": {"r²SCAN+rVV10": 2.09, "CCSD(T) on a cluster": 2.25, "HSE06-D3(BJ)": 2.04, "rev-vdW-DF2": 1.91, "RPBE": 1.94, "ωB97M-V on a cluster": 2.24}, "agreement": "The slab's 3 methods with dispersion span 0.18 eV, or 9% of r²SCAN+rVV10's value.", "zero_point_term_to_add_eV": {"r²SCAN+rVV10": -0.06}}, {"quantity": "adsorption energy", "definition": "The energy of the path's start less that of the reactants apart. It's negative where the gas binds. In that state Si5–Se83 formed already, though none of the step's bonds has parted. Only places near the reacting sites were searched.", "eV": {"r²SCAN+rVV10": -0.85, "CCSD(T) on a cluster": -0.81, "HSE06-D3(BJ)": -0.97, "rev-vdW-DF2": -0.78, "RPBE": -0.25, "ωB97M-V on a cluster": -0.87}, "agreement": "The slab's 3 methods with dispersion agree on the sign, and span 0.19 eV, or 22% of r²SCAN+rVV10's value. RPBE, without dispersion, has the same sign as r²SCAN+rVV10.", "zero_point_term_to_add_eV": {"r²SCAN+rVV10": 0.07}}, {"quantity": "reaction energy", "definition": "The energy of the path's end less that of the reactants apart. It's negative where the step releases energy. The product is the minimum in which this path ends, and may not be the lowest.", "eV": {"r²SCAN+rVV10": -2.89, "CCSD(T) on a cluster": -2.92, "HSE06-D3(BJ)": -2.94, "rev-vdW-DF2": -2.63, "RPBE": -2.15, "ωB97M-V on a cluster": -2.94}, "agreement": "The slab's 3 methods with dispersion agree on the sign, and span 0.31 eV, or 11% of r²SCAN+rVV10's value. RPBE, without dispersion, has the same sign as r²SCAN+rVV10.", "zero_point_term_to_add_eV": {"r²SCAN+rVV10": 0.09}}], "rate_constants": {"about": "log₁₀ of rates in s⁻¹ over one saddle at one site, by harmonic transition-state theory. Each takes its method's energies, and r²SCAN+rVV10's quantum vibrations of the atoms that the zero-point terms cover, with those under 50 cm⁻¹ raised to that. The spread is that of the methods with dispersion. It isn't the whole error, since tunnelling, other paths, anharmonic motion and the other atoms' entropy are left out. None is given where a barrier is too low for the theory, or from a molecule that the method binds by under 3kT. They haven't been checked against measurements, and aren't rates of growth or etching.", "tables": [{"of": "From the gas over the saddle. It's for a free site and an ideal gas at 1 Torr, and holds while adsorbed molecules mostly desorb again. None is given where they would mostly fill the site.", "rates": [{"celsius": 1000, "log10_per_second": {"r²SCAN+rVV10": null, "CCSD(T) on a cluster": 4.5, "HSE06-D3(BJ)": null, "rev-vdW-DF2": null, "RPBE": 2.6, "ωB97M-V on a cluster": null}}]}, {"of": "From the path's start over the saddle. The molecule can desorb instead, so this doesn't rank gases by how readily they react.", "rates": [{"celsius": 400, "log10_per_second": {"r²SCAN+rVV10": null, "CCSD(T) on a cluster": 11.8, "HSE06-D3(BJ)": null, "rev-vdW-DF2": null, "RPBE": null, "ωB97M-V on a cluster": 11.4}}, {"celsius": 600, "log10_per_second": {"r²SCAN+rVV10": null, "CCSD(T) on a cluster": 11.9, "HSE06-D3(BJ)": null, "rev-vdW-DF2": null, "RPBE": null, "ωB97M-V on a cluster": 11.7}}, {"celsius": 800, "log10_per_second": {"r²SCAN+rVV10": null, "CCSD(T) on a cluster": 12.0, "HSE06-D3(BJ)": null, "rev-vdW-DF2": null, "RPBE": null, "ωB97M-V on a cluster": 11.8}}, {"celsius": 1000, "log10_per_second": {"r²SCAN+rVV10": null, "CCSD(T) on a cluster": 12.1, "HSE06-D3(BJ)": null, "rev-vdW-DF2": null, "RPBE": null, "ωB97M-V on a cluster": 12.0}}]}, {"of": "Backwards from the path's end over the saddle.", "rates": [{"celsius": 400, "log10_per_second": {"r²SCAN+rVV10": -2.6, "CCSD(T) on a cluster": -3.8, "HSE06-D3(BJ)": -2.2, "rev-vdW-DF2": -1.2, "RPBE": -1.4, "ωB97M-V on a cluster": -3.7}, "spread_in_decades": 2.6}, {"celsius": 600, "log10_per_second": {"r²SCAN+rVV10": 0.9, "CCSD(T) on a cluster": 0.0, "HSE06-D3(BJ)": 1.2, "rev-vdW-DF2": 2.0, "RPBE": 1.8, "ωB97M-V on a cluster": 0.1}, "spread_in_decades": 2.0}, {"celsius": 800, "log10_per_second": {"r²SCAN+rVV10": 3.1, "CCSD(T) on a cluster": 2.4, "HSE06-D3(BJ)": 3.4, "rev-vdW-DF2": 4.0, "RPBE": 3.9, "ωB97M-V on a cluster": 2.5}, "spread_in_decades": 1.6}, {"celsius": 1000, "log10_per_second": {"r²SCAN+rVV10": 4.7, "CCSD(T) on a cluster": 4.1, "HSE06-D3(BJ)": 4.9, "rev-vdW-DF2": 5.4, "RPBE": 5.3, "ωB97M-V on a cluster": 4.1}, "spread_in_decades": 1.3}]}]}, "notes": ["In the potential, 1 of the 21 paths that were found reached the product with no saddle."], "states": {"about": "All of these are r²SCAN+rVV10's, unless a key names another method. An atom's number is its place in the cell, and a bonded neighbour is any atom within about 1.3 times the sum of the covalent radii, which at a saddle can be a mere contact. Energies count from the surface before the step, with any arriving gas far away. An imaginary wavenumber is from DFT's curvature along a direction that the optimiser's model gave, so its size is a lower limit. Stiff vibrations are the harmonic ones above 1300 cm⁻¹, of the atoms around the reacting bonds alone. Bader's charges are left out where their basins were doubtful, and on a slab with covalent bonds between like atoms, where their signs can mislead. Löwdin's are on another scale, and are too positive by the electrons that their orbitals miss, as their mean shows. A slab's gap and edges are those of the whole thin slab at its k-points, surface states and underside included, so they aren't the material's own. Those points omit Γ, so they can overstate even the slab's gap, and serve only to compare states. Where a molecule has no bound empty level, its LUMO is a state of its box. The dipole is the whole cell's, and is positive where its positive end is on top.", "in_order": [{"state": "the surface before the step", "is": "a minimum", "stiff_vibrations_per_cm": [2136, 2160], "bonded_neighbours_Å": {"Si2": "Si5 2.28, Si4 2.37, Si14 2.41", "Si5": "Si2 2.28, Si17 2.32, Si3 2.34"}, "loewdin_charges_e": {"Si2": -0.14, "Si5": 0.22, "mean of all atoms": 0.04}, "gap_eV": {"r²SCAN+rVV10": 1.0, "HSE06-D3(BJ)": 1.41}, "band_edges_from_the_vacuum_eV": {"r²SCAN+rVV10": {"highest_filled": -5.14, "lowest_empty": -4.15}, "HSE06-D3(BJ)": {"highest_filled": -5.35, "lowest_empty": -3.94}}, "dipole_e_Å": -0.07}, {"state": "the arriving gas", "is": "a molecule of H₂Se", "lengths_Å": {"Se83–H84": 1.46}, "stiff_vibrations_per_cm": [2427, 2441], "bonded_neighbours_Å": {"Se83": "H85 1.46, H84 1.46", "H84": "Se83 1.46"}, "loewdin_charges_e": {"Se83": -0.11, "H84": 0.12, "mean of all atoms": 0.04}, "homo_lumo_gap_eV": {"r²SCAN+rVV10": 5.63, "HSE06-D3(BJ)": 5.88}}, {"state": "the path's start", "is": "a minimum", "energy_eV": -0.85, "lengths_Å": {"Se83–Si5": 2.53, "H84–Si2": 3.15, "Se83–H84": 1.48}, "stiff_vibrations_per_cm": [2100, 2103, 2134, 2301], "bonded_neighbours_Å": {"Si2": "Si5 2.33, Si4 2.37, Si14 2.37", "Si5": "Si2 2.33, Si3 2.35, Si17 2.35, Se83 2.53", "Se83": "H84 1.48, H85 1.49, Si5 2.53", "H84": "Se83 1.48"}, "loewdin_charges_e": {"Si2": -0.25, "Si5": 0.18, "Se83": 0.23, "H84": 0.14, "mean of all atoms": 0.04}, "gap_eV": {"r²SCAN+rVV10": 1.68, "HSE06-D3(BJ)": 2.09}, "dipole_e_Å": 0.32}, {"state": "the saddle", "is": "a saddle", "energy_eV": -0.8, "lengths_Å": {"Se83–Si5": 2.48, "H84–Si2": 2.35, "Se83–H84": 1.56}, "angles_deg": {"H84–Se83–Si5": 74, "Se83–H84–Si2": 123}, "imaginary_wavenumber_per_cm": 179, "stiff_vibrations_per_cm": [1568, 2096, 2134, 2299], "bonded_neighbours_Å": {"Si2": "Si5 2.33, Si4 2.37, Si14 2.37", "Si5": "Si2 2.33, Si17 2.33, Si3 2.35, Se83 2.48", "Se83": "H85 1.48, H84 1.56, Si5 2.48", "H84": "Se83 1.56"}, "loewdin_charges_e": {"Si2": -0.24, "Si5": 0.19, "Se83": 0.19, "H84": 0.11, "mean of all atoms": 0.04}, "gap_eV": {"r²SCAN+rVV10": 1.78, "HSE06-D3(BJ)": 2.17}, "dipole_e_Å": 0.23}, {"state": "the path's end", "is": "a minimum", "energy_eV": -2.89, "lengths_Å": {"Se83–Si5": 2.31, "H84–Si2": 1.49, "Se83–H84": 3.91}, "stiff_vibrations_per_cm": [2134, 2154, 2157, 2384], "bonded_neighbours_Å": {"Si2": "H84 1.49, Si5 2.34, Si14 2.34, Si4 2.35", "Si5": "Se83 2.31, Si2 2.34, Si3 2.34, Si17 2.36", "Se83": "H85 1.47, Si5 2.31", "H84": "Si2 1.49"}, "loewdin_charges_e": {"Si2": 0.14, "Si5": 0.2, "Se83": -0.15, "H84": -0.04, "mean of all atoms": 0.04}, "gap_eV": {"r²SCAN+rVV10": 2.05, "HSE06-D3(BJ)": 2.49}, "dipole_e_Å": -0.06}]}, "structures": {"about": "Positions in Å of the reacting groups and the atoms that hold them, with the vacuum along +z. The slab is periodic in its plane, so two bonded atoms may be printed a cell apart. The minima and saddles are r²SCAN+rVV10's.", "the path's start": "Si2 3.81 1.12 15.18; Si3 7.69 1.34 14.83; Si4 2.02 2.65 14.87; Si5 5.64 2.48 14.67; Si14 3.85 0.06 13.05; Si17 5.76 4.10 12.97; Se83 5.92 3.80 16.81; H84 4.98 2.89 17.50; H85 4.84 4.79 16.54", "the saddle": "Si2 3.85 1.17 15.11; Si3 7.70 1.35 14.83; Si4 2.02 2.65 14.87; Si5 5.68 2.53 14.64; Si14 3.83 0.02 13.04; Si17 5.77 4.13 12.95; Se83 5.64 3.48 16.93; H84 4.78 2.18 17.01; H85 4.42 4.27 16.71", "the path's end": "Si2 3.83 1.33 14.87; Si3 7.70 1.34 14.87; Si4 1.93 2.70 14.88; Si5 5.76 2.65 14.89; Si14 3.84 -0.01 12.95; Si17 5.77 4.08 13.00; Se83 5.83 3.72 16.93; H84 3.84 0.46 16.08; H85 4.37 3.88 16.99"}, "run_times": ["relaxations with the learned potential PET-MAD and D3(BJ) (82 atoms): 29 s on 8 vCPUs (AMD EPYC).", "search for the step's paths with the learned potential PET-MAD and D3(BJ) (85 atoms): 1,854 s on 16 vCPUs (AMD EPYC).", "r²SCAN+rVV10 relaxation in our DFT code, with the learned potential PET-MAD choosing the steps, 4 runs (82 to 85 atoms): 37 to 73 s each on 16 vCPUs (AMD EPYC).", "r²SCAN+rVV10 single point in our DFT code, with a search for lower electronic states, 7 runs (82 to 85 atoms): 70 to 133 s each on 16 vCPUs (AMD EPYC).", "r²SCAN+rVV10 relaxation of a molecule in our DFT code, with the learned potential PET-MAD choosing the steps (3 atoms): 20 s on 8 vCPUs (AMD EPYC).", "r²SCAN+rVV10 single point of a molecule in our DFT code, with a search for lower electronic states (3 atoms): 17 s on 8 vCPUs (AMD EPYC).", "r²SCAN+rVV10 search for saddles and their ends in our DFT code, with the learned potential PET-MAD choosing the steps (85 atoms): 994 s on 16 vCPUs (AMD EPYC).", "rev-vdW-DF2 single point of a molecule in our DFT code, with a search for lower electronic states (3 atoms): 12 s on 8 vCPUs (AMD EPYC).", "RPBE single point of a molecule in our DFT code, with a search for lower electronic states (3 atoms): 6 s on 8 vCPUs (AMD EPYC).", "HSE06-D3(BJ) single point of a molecule in our DFT code, with a search for lower electronic states (3 atoms): 12 s on 8 vCPUs (AMD EPYC).", "rev-vdW-DF2 single point in our DFT code, with a search for lower electronic states (82 atoms): 43 s on 16 vCPUs (AMD EPYC).", "RPBE single point in our DFT code, with a search for lower electronic states (82 atoms): 32 s on 16 vCPUs (AMD EPYC).", "HSE06-D3(BJ) single point in our DFT code, with a search for lower electronic states (82 atoms): 18 s on one H200.", "rev-vdW-DF2 single points on 3 structures in our DFT code, with a search for lower electronic states (85 atoms): 140 s on 16 vCPUs (AMD EPYC).", "RPBE single points on 3 structures in our DFT code, with a search for lower electronic states (85 atoms): 129 s on 16 vCPUs (AMD EPYC).", "HSE06-D3(BJ) single points on 3 structures in our DFT code, with a search for lower electronic states (85 atoms): 40 s on one H200.", "r²SCAN+rVV10 force constants by finite differences in our DFT code, 4 runs (82 to 85 atoms): 259 to 655 s each on 16 vCPUs (AMD EPYC).", "r²SCAN+rVV10 force constants by finite differences in our DFT code (3 atoms): 35 s on 8 vCPUs (AMD EPYC).", "single points of a molecule or a capped cluster in HSE06-D3(BJ), ωB97M-V, r²SCAN+rVV10, in a triple-zeta basis, in our DFT code, 5 runs (3 to 21 atoms): 4 to 25 s each on 8 vCPUs (AMD EPYC).", "CCSD(T) of a molecule or a capped cluster in a triple-zeta basis, with MP2 in a quadruple-zeta one, in our DFT code, 4 runs (18 to 21 atoms): 45 to 210 s each on 16 vCPUs (AMD EPYC).", "CCSD(T) of a molecule or a capped cluster in a triple-zeta basis, with MP2 in a quadruple-zeta one, in our DFT code (3 atoms): 5 s on 8 vCPUs (AMD EPYC)."]}